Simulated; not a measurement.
{"formula": "Sn4Te3S", "space_group": "Pmn2_1", "property": "orbital make-up of the electronic states", "method": {"name": "r²SCAN+rVV10, with Löwdin's projections of the states", "program": "our DFT code", "known_error": "In our tests on 61 crystals, our DFT code and VASP agreed within 0.05 eV on a centre and 1 point on a share nine times in ten, but another choice of orbitals often changes a share by 10 to 60% of itself, and typically moves a centre by 0.1 eV, or by 0.3 for an early metal's d and 0.7 for a metal's p."}, "notes": ["Our DFT code projects the states on free atoms' orbitals, made orthogonal by Löwdin's method, and our own script averages over energy, so counts and shares are approximate.", "A shell's centre is the mean energy of the middle 80% of its filled states, over all its element's atoms, and its marks are the means around their 10% and 90% points. Its count includes its share of the bonds, so a formally empty shell has one too.", "Energies are from the valence-band top, and states are counted down to −17 eV. A shell may have gaps between its marks, so its centre is a mean and needn't be a level. Weight in a distant band can pull a mark far out, and the centre too.", "The shares of the highest filled and the lowest empty state are means over any states that are degenerate with them. Those within 0.3 eV can differ, since a flatter band nearby can outweigh that state.", "The rest of the states lies in shells that aren't named, such as most elements' outer s, or in no orbital, as between the atoms.", "These states are calculated without spin–orbit coupling, which would split Sn 5p and Te 5p, and could mix or swap the make-up of the band edges.", "The remaining notes are on the crystal's structure and ground state.", "The ground state's two gaps alone don't show whether spin–orbit coupling has inverted the bands."], "caution": "The crystal's structure or ground state is in some doubt; see the notes after the results.", "structure": {"cell": {"a": 12.424, "b": 6.296, "c": 6.294}, "sites": [["Sn", "2a", 0, 0.2056, 0], ["Sn", "2a", 0, 0.7651, 0.4508], ["Sn", "4b", 0.2412, 0.7493, 0.9994], ["Te", "2a", 0, 0.2493, 0.5093], ["Te", "4b", 0.2498, 0.7504, 0.507], ["S", "2a", 0, 0.7854, 0.03]], "relaxed_in": "r²SCAN+rVV10", "starting_structure": "a calculated one from the Alexandria database"}, "values": {"filled_shells": {"Sn 5s": {"electrons_per_atom": 1.9, "centre_eV": -6.41, "lower_mark_eV": -9.4, "upper_mark_eV": -1.2}, "Sn 5p": {"electrons_per_atom": 1.9, "centre_eV": null, "lower_mark_eV": null, "upper_mark_eV": -1.4}, "Te 5s": {"electrons_per_atom": 1.8, "centre_eV": -11.65, "lower_mark_eV": -12.4, "upper_mark_eV": -7.6}, "Te 5p": {"electrons_per_atom": 4.3, "centre_eV": -3.18, "lower_mark_eV": -6.7, "upper_mark_eV": -1.0}, "S 3p": {"electrons_per_atom": 4.6, "centre_eV": -3.65, "lower_mark_eV": -6.8, "upper_mark_eV": -1.8}}, "shares_within_0.3_eV_of_the_valence_band_top_percent": {"Te 5p": 40, "Sn 5s": 25, "Sn 5p": 24, "S 3p": 5, "Te 5s": 2, "the rest": 4}, "shares_within_0.3_eV_of_the_conduction_band_bottom_percent": {"Sn 5p": 66, "Te 5p": 11, "Sn 5s": 5, "Te 5s": 4, "S 3p": 3, "the rest": 12}, "shares_of_the_highest_filled_state_percent": {"Te 5p": 41, "Sn 5s": 30, "Sn 5p": 18, "Te 5s": 5, "S 3p": 4, "the rest": 3}, "shares_of_the_lowest_empty_state_percent": {"Sn 5p": 68, "Te 5p": 10, "Sn 5s": 5, "Te 5s": 3, "S 3p": 1, "the rest": 12}}, "ground_state": {"method": "r²SCAN+rVV10", "program": "our DFT code", "energy_above_hull_meV_per_atom": 48, "magnetic_order": "none"}, "notes_on_the_results": {"notes": ["Part of Sn 5p lies far down, among the s bands, which pull its lower mark down to −11.3 eV, and can pull its centre too, which comes out at −4.16 eV, so neither is given as a value.", "The remaining notes are on the crystal's structure and ground state.", "Another structure of this formula, one from Alexandria in space group R-3m, lies 10 meV per atom below the crystal.", "In r²SCAN+rVV10, a gap as narrow as this crystal's is often half the real one, or less."]}, "run_times": {"this_property": ["Our DFT code, r²SCAN+rVV10 single point with density of states (16 atoms, 75 k-points, 405-point k-mesh for the density of states): 94 s on 16 vCPUs (AMD EPYC)."]}}